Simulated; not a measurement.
{"formula": "Ni3O4", "space_group": "C2/m", "property": "orbital make-up of the electronic states", "method": {"name": "r²SCAN+U (U = 2.4 eV on Ni), with Löwdin's projections of the states", "program": "our DFT code", "known_error": "In our tests on eleven compounds of Cr to Ni, VASP's U, which acts on other orbitals than our DFT code's, gave the d states 1 to 9 points more of the valence edge, in one made the lowest empty state another band's, and moved the d states' centre up by up to 0.4 eV and the anion's p down by up to 0.6 in the five where those were compared, while another choice of orbitals often changes a share by 10 to 60% of itself."}, "notes": ["Our DFT code projects the states on free atoms' orbitals, made orthogonal by Löwdin's method, and our own script averages over energy, so counts and shares are approximate.", "A shell's centre is the mean energy of the middle 80% of its filled states, over all its element's atoms, and its marks are the means around their 10% and 90% points. Its count includes its share of the bonds, so a formally empty shell has one too.", "What a shell has below the lowest energy that is counted, as in the 2s bands of N, O and F, is left out, so its count can be short.", "Energies are from the Fermi level, and states are counted down to −12 eV. A shell may have gaps between its marks, so its centre is a mean and needn't be a level. Weight in a distant band can pull a mark far out, and the centre too.", "The U lowers the filled states of the shell that it acts on and raises the empty ones, so these figures depend on its size.", "Densities of states are of both spins, and are converged to about 5%, except beside narrow peaks and in dips. Those at the Fermi level are averaged over about 0.1 eV, so beside a steep edge they take in its tail.", "The rest of the states lies in shells that aren't named, such as most elements' outer s, or in no orbital, as between the atoms. Most metals' empty p shells aren't projected on, so their neighbours' counts and shares take in part of that weight.", "The remaining notes are on the crystal's structure and ground state.", "r²SCAN+U can choose the wrong magnetic order, or give one to a crystal that really has none."], "caution": "The crystal's structure or ground state is in some doubt; see the notes after the results.", "values": {"filled_shells": {"Ni 3d": {"electrons_per_atom": 8.1, "centre_eV": -3.87, "lower_mark_eV": -6.5, "upper_mark_eV": -1.9}, "O 2p": {"electrons_per_atom": 5.0, "centre_eV": -4.15, "lower_mark_eV": -6.9, "upper_mark_eV": -1.6}}, "states_at_the_fermi_level_per_eV_per_atom": 0.033, "mean_states_per_eV_per_atom_in_ranges_from_the_fermi_level": {"−1.5 to 0 eV": 0.26, "−0.3 to 0 eV": 0.051, "0 to 0.3 eV": 0.17, "0 to 1.5 eV": 0.29}, "shares_at_the_fermi_level_percent": {"O 2p": 61, "Ni 3d": 35, "the rest": 4}, "states_at_the_fermi_level_per_eV_per_atom_of_its_element": {"Ni 3d": 0.027, "O 2p": 0.035}}, "structure": {"cell": {"a": 19.115, "b": 2.834, "c": 5.093, "beta": 93.17}, "sites": [["Ni", "2a", 0, 0, 0], ["Ni", "2d", 0, 0.5, 0.5], ["Ni", "4i", 0.1258, 0, 0.3745], ["Ni", "4i", 0.2429, 0, 0.7501], ["O", "4i", 0.0518, 0, 0.6536], ["O", "4i", 0.2002, 0, 0.1116], ["O", "4i", 0.3092, 0, 0.4337], ["O", "4i", 0.4422, 0, 0.7836]], "relaxed_in": "r²SCAN+U (U = 2.4 eV on Ni)", "starting_structure": "a calculated one from the Materials Project"}, "ground_state": {"method": "r²SCAN+U", "program": "our DFT code", "energy_above_hull_meV_per_atom": 57, "magnetic_order": "ferrimagnetic", "kind_of_order_is_decided_in_this_method": false}, "notes_on_the_results": {"notes": ["Within 1.5 eV of the Fermi level the density of states, per eV and atom and averaged over about 0.1 eV, is highest (0.89) at the lower end of that range. Within 1.5 eV of the Fermi level it is lowest (0.025) at −0.05 eV.", "The remaining notes are on the crystal's structure and ground state.", "Another structure of this formula, one built by analogy with a form of Mn₃O₄, in space group Fd-3m, lies 7 meV per atom below the crystal.", "The magnetic order is undecided, since the lowest states are too close to rank with confidence.", "The electrons with a U may settle in several states, and this is the lowest that a search found in this cell.", "The crystal comes out as a metal with its U, which suits insulators: a U favours moments, and an order of charges or orbitals that would open a gap can be missed."]}, "run_times": {"this_property": ["Our DFT code, r²SCAN+U single point with density of states (14 atoms, 1,183 k-points, 6,877-point k-mesh for the density of states, spin-polarised): 5.4 min on 16 vCPUs (AMD EPYC)."]}}